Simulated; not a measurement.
{"formula": "MgPd6Au2", "space_group": "C2/m", "property": "relaxed structure and formation energy", "method": {"name": "r²SCAN", "program": "dft", "known_error": "On alloys and other crystals with few anions or none in our tests, it missed measured formation enthalpies by 0.05 eV per atom and volumes by 1.5% on average. Its competing phases and elements may have used any of our builds. Put on one zero, their energies agreed within 0.13 meV per atom in nine of ten, but about one magnetic run in fifty ended in another state."}, "notes": ["A learned potential took the relaxation's first steps, and DFT finished it. No distortion of lower symmetry was looked for, except any that an order of spins or orbitals brings, so the crystal may be unstable against one.", "The values with spin–orbit coupling rest on a further run, with no atom moved. All the others leave it out.", "The hull is built from a list of measured and predicted phases of these elements, in the same method. Most of those were relaxed by a learned potential and then loosely by DFT, which in a few left the potential's cell as it was.", "In our tests the cohesive energies of 22 transition metals missed by 0.4 eV per atom on average, and a compound carries its elements' errors in proportion.", "The states at the Fermi level are averaged over about 0.1 eV.", "A label such as Pd1 counts that element's sites, in the structure's order.", "The formation energy is relative to hcp Mg, fcc Pd (ferromagnetic in r²SCAN, unlike the real metal; the moments lower that metal by about 10 meV per Pd atom) and fcc Au."], "structure": {"cell": {"a": 8.826, "b": 3.974, "c": 8.381, "beta": 107.47}, "sites": [["Mg", "2a", 0, 0, 0], ["Pd", "4i", -0.0001, 0, 0.3327], ["Pd", "4i", 0.3344, 0, 0.1107], ["Pd", "4i", 0.3347, 0, 0.4448], ["Au", "4i", 0.3323, 0, 0.7772]], "relaxed_in": "r²SCAN", "before_relaxation": {"source": "a calculated one from the Alexandria database", "space_group": "C2/m", "cell": {"a": 8.909, "b": 4.012, "c": 8.47, "beta": 107.63}, "sites": [["Mg", "2a", 0, 0, 0], ["Pd", "4i", 0.0004, 0, 0.3331], ["Pd", "4i", 0.3348, 0, 0.1107], ["Pd", "4i", 0.335, 0, 0.445], ["Au", "4i", 0.3318, 0, 0.7772]]}}, "values": {"formation_energy_eV_per_atom": -0.279, "energy_above_hull_meV_per_atom": 8, "cohesive_energy_eV_per_atom": 3.96, "band_gap_eV": 0.0, "states_at_fermi_level_per_eV_per_atom": 0.83, "unenhanced_sommerfeld_coefficient_mJ_per_K2_per_mol_of_atoms": 1.95, "density_g_per_cm3": 12.51, "volume_Å3_per_atom": 15.58, "magnetic_order": "none", "formation_energy_with_spin_orbit_eV_per_atom": -0.283, "band_gap_with_spin_orbit_eV": 0.0, "states_at_fermi_level_with_spin_orbit_per_eV_per_atom": 0.85, "dimensions_of_bonding": 3, "is_polar": false, "nearest_neighbours_Å": {"Pd–Pd": 2.78, "Mg–Pd": 2.79, "Pd–Au": 2.79}, "neighbours": {"Mg": "8 Pd (6 at 2.79 and 2 at 2.82 Å) and 4 Au at 2.82 Å [cuboctahedron]", "Pd1": "8 Pd at 2.79 to 2.82 Å, 1 Mg at 2.79 Å and 3 Au (2 at 2.79 and 1 at 2.80 Å) [cuboctahedron]", "Pd2": "3 Mg (2 at 2.79 and 1 at 2.82 Å), 4 Au (1 at 2.79, 2 at 2.80 and 1 at 2.81 Å) and 5 Pd (1 at 2.80, 2 at 2.81 and 2 at 2.82 Å) [cuboctahedron]", "Pd3": "9 Pd at 2.78 to 2.82 Å and 3 Au (1 at 2.79 and 2 at 2.82 Å) [cuboctahedron]", "Au": "10 Pd at 2.79 to 2.82 Å and 2 Mg at 2.82 Å [cuboctahedron]"}, "shortest_distances_of_other_pairs_Å": {"Mg–Mg": 3.97, "Au–Au": 3.97}, "lowest_mixture_of_other_formulas": [{"formula": "MgPd5Au2", "space_group": "Pbam", "share_of_atoms": 0.889, "formation_energy_eV_per_atom": -0.319, "structure_is_from": "OQMD"}, {"formula": "Pd", "share_of_atoms": 0.111}], "energy_above_that_mixture_meV_per_atom": 5}, "notes_on_the_results": {"notes": ["The crystal lies 8 meV per atom above another structure of this formula, one from Alexandria in space group P4_2/mnm. That structure has a formation energy of −0.287 eV per atom and 15.6 Å³ per atom, and is listed with 18 atoms in its primitive cell. On its own mesh of k-points, that structure's gap is zero in r²SCAN.", "No lower state came from starting with parallel or opposed spins."]}, "run_times": {"relaxation_and_ground_state": ["The learned potential PET-MAD, first guess at the structure, which DFT may not use (9 atoms): 14 s on 4 vCPUs (Intel Xeon).", "r²SCAN single point, 4 runs (9 atoms): from 9 s (240 k-points, light settings) to 16 s (288 k-points, light settings) on 4 vCPUs (AMD EPYC), summing to 52 s.", "r²SCAN single point, 15 runs: from 7 s (9 atoms, 240 k-points, spin-polarised, light settings) to 17 s (18 atoms, 120 k-points, spin-polarised, light settings) on 16 vCPUs, summing to 2.8 min.", "r²SCAN relaxation, 2 runs (9 atoms): 14 s (288 k-points, 6 steps) and 22 s (675 k-points, 5 steps) on 16 vCPUs (AMD EPYC).", "r²SCAN single point with band energies (9 atoms, 320 k-points, bands at 432 k-points): 24 s on 16 vCPUs (AMD EPYC).", "r²SCAN single point with density of states (9 atoms, 144 k-points, 1,152-point k-mesh for the density of states): 9 s on 16 vCPUs (AMD EPYC).", "r²SCAN+SOC single point with density of states (9 atoms, 144 k-points, 1,152-point k-mesh for the density of states): 40 s on 16 vCPUs (AMD EPYC).", "Together these used 77 vCPU-minutes."]}}